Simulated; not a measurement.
{"formula": "KF", "space_group": "Fm-3m", "property": "the electronic and static permittivities, Born charges and optical vibrations at Γ", "method": {"name": "the dielectric response, starting from the crystal as relaxed in revPBE", "program": "our DFT code", "run_in": "revPBE", "as_run": ["Our DFT code calculated the response to a field and the vibrations at Γ by perturbation theory in revPBE, for the relaxed crystal."], "by_quantity": ["birefringence: revPBE, of the electrons alone, at long wavelengths; in size", "refractive index: revPBE, of the electrons alone, at long wavelengths"], "in_general": "Perturbation theory gives the electronic permittivity and, except in most magnets, the Born charges. Where it can't take the ground state's functional, another stands in. Harmonic vibrations give the ions' part. Against measurements, r²SCAN's electronic permittivity was typically 5% off (HSE06's 2%), at worst 31% high or 66% low, and the top frequency 3%. Across 120 crystals, r²SCAN's static permittivity was typically 4% off below 20, and 21% above. Our DFT code gives the electrons' response and force constants. A repeat uses VASP. Our own scripts take slopes where runs give only forces or Berry phases, impose symmetry and sum rules, find the modes, and apply Gonze and Lee's formulas."}, "notes": ["Our DFT code calculated the response to a field and the vibrations at Γ by perturbation theory in revPBE, for the relaxed crystal."], "values": {"electronic_permittivity": 1.89, "static_permittivity": 7.7, "refractive_index": 1.375, "birefringence": 0, "lowest_optical_vibration_at_Γ_in_cm⁻¹": 141, "highest_vibration_at_Γ_without_the_longitudinal_shift_in_cm⁻¹": 141, "highest_vibration_at_Γ_with_the_longitudinal_shift_in_cm⁻¹": 284}, "structure": {"cell": {"a": 5.554}, "sites": [["K", "4a", 0, 0, 0], ["F", "4b", 0.5, 0.5, 0.5]], "relaxed_in": "revPBE", "starting_structure": "a measured one from the Crystallography Open Database"}, "notes_on_the_results": {"notes": ["Electronic permittivity ε∞, with the ions held: 1.89. Well below the gap and above the vibrations, the mean gives a refractive index of 1.375.", "Born charges in e, as means over directions: K +1.13, F −1.13.", "Static permittivity, with the ions free and the cell held: 7.70. The ions' part comes from the vibration at 141 cm⁻¹, whose kinetic energy is 67% F and 33% K.", "Optical vibrations at Γ, without the longitudinal shift, in cm⁻¹: 141* (×3). Those marked * are infrared-active. With the field that a long polar wave brings, the highest frequency in any direction is 284 cm⁻¹."]}, "run_times": {"this_calculation": ["Our DFT code, revPBE DFPT Γ-point phonons, permittivity and Born charges with their ground state (2 atoms, 6×6×6 k-mesh): 2 s on 4 vCPUs (Intel Xeon)."]}}